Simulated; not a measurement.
{"formula": "RbSmMo2O8", "space_group": "Pbcn", "property": "point defect", "of": {"defect": "Rb vacancy"}, "method": {"name": "r²SCAN supercell at one k-point, searched from several starting structures in PBEsol, corrected for its size, and set against HSE06's band edges", "program": "VASP 6.6.1, with our DFT code for the band edges and the permittivity, and pydefect 0.10.1 for the correction", "known_error": "This sort of defect wasn't checked systematically, but donors' levels deeper than 0.1 eV were 0.4 eV from measured ones on average, and anion vacancies' 0.6 eV, and localised holes were up to 0.8 eV too deep; formation energies were 0.5 eV off for Schottky and Frenkel pairs, nearly all in halides, and a like calculation of neutral oxygen vacancies was 0.8 eV off."}, "notes": ["Aligned by the mean electrostatic potential, HSE06's valence-band top lies 0.71 eV below r²SCAN's, and its conduction-band bottom 0.36 eV above r²SCAN's, whose gap is 4.03 eV with the supercell's settings. The 4f electrons of Sm are held in the core, so any band edge, level or trapping that they would bring is left out. Unless it is said below, a deep level stays put while those edges move, so its depth changes by that edge's shift.", "In such a compound of Mo, HSE06's gap may be too wide as well as too narrow, and the levels' depths err with it. The edges' error also passes into the formation energies of charged states, and of those with a shallow or localised carrier.", "The remaining notes are on the crystal's structure and ground state.", "Sm is calculated as trivalent, with its 4f electrons held in the core, so their moment and levels are left out. Its PAW file is pslibrary's, regenerated with an added f projector that was set by agreement with VASP.", "Sm's empty 4f level may really lie below the conduction band, and narrow the gap.", "The gap in r²SCAN is usually too narrow, unless a real 4f level lies inside it."], "caution": "Some of these results are doubtful; see the notes after them.", "values": {"host_band_gap_eV": 5.11, "stable_charges": [0, -1], "further_charges_may_be_stable": true, "transition_levels": [{"charges": "0/-1", "above_valence_band_eV": 1.26, "below_conduction_band_eV": 3.85, "kind": "hole localised at the defect"}], "formation_energy_with_fermi_level_at_valence_band_top_eV": {"+1": 2.77, "0": 1.99, "-1": 3.25}, "formation_energy_with_fermi_level_in_mid_gap_eV": 0.69, "growth_for_these_energies": {"favours_the_defect": "most", "chemical_potentials_from_elements_at_0_K_eV": {"Rb": -3.73}, "in_equilibrium_with": ["O₂ gas at 1000 K and 1 bar", "solid Sm₂Mo₄O₁₅ from the Materials Project"]}, "opposite_growth": {"chemical_potentials_from_elements_at_0_K_eV": {"Rb": -1.82}, "in_equilibrium_with": ["solid Rb₂MoO₄ from the Materials Project", "solid Sm₅Mo₂O₁₂ (structure by analogy)", "solid Sm₄Mo₄O₁₁ from the Materials Project"], "adds_to_formation_energy_eV": 1.91}, "unpaired_electrons": {"0": 1, "-1": 0}, "capture_of_a_carrier": {"charge_before": 0, "captures": "electron", "zero_phonon_line_eV": 3.85, "relaxation_energy_eV": 1.39, "mean_phonon_energy_meV": 56, "huang_rhys_factor": null, "classical_barrier_to_nonradiative_capture_eV": 1.09, "emission_peak_if_radiative_eV": 2.46, "emission_width_at_300_K_eV": 0.74}}, "structure": {"cell": {"a": 5.142, "b": 19.161, "c": 8.147}, "sites": [["Rb", "4c", 0, 0.2282, 0.25], ["Sm", "4c", 0, 0.9945, 0.25], ["Mo", "8d", 0.0208, 0.4011, 0.5134], ["O", "8d", 0.1017, 0.3174, 0.9783], ["O", "8d", 0.2253, 0.4037, 0.3393], ["O", "8d", 0.2473, 0.4641, 0.0019], ["O", "8d", 0.2369, 0.41, 0.6834]], "relaxed_in": "r²SCAN", "starting_structure": "a measured one from the Crystallography Open Database"}, "ground_state": {"method": "r²SCAN", "program": "our DFT code", "energy_above_hull_meV_per_atom": 0, "magnetic_order_without_4f_moments": "none"}, "notes_on_the_results": {"notes": ["Charges from +3 to −1 were calculated, in a supercell of 96 atoms whose images lie 9.6 Å apart. There, at one mean-value k-point, away from Γ, VASP relaxed twelve defect structures with PBEsol, and then, with r²SCAN, the best at each charge that the defect held. A relaxation stops, often at its first step in the second functional, once it is predicted to gain under 4 meV more in the first or 8 meV in the second, and that gain is counted. One that runs out of steps may have up to 50 meV left. The size correction (after Kumagai and Oba) uses a static permittivity taken as 6.3 to 10.8 by axis. In our DFT code's perturbation theory with r²SCAN a polar vibration is too near zero in frequency to fix the permittivity, and that vibration is taken as real and very soft.", "At the level (0/−1) the hole is localised on a single O (one with 1 Mo, 1 Rb and 1 Sm neighbours). Its energy is taken from the orbital that it empties, in the distorted cell with that orbital filled, since r²SCAN would spread it out, and moves with the valence-band top from r²SCAN to HSE06. It isn't known whether the defect can turn positive, since no starting structure put a second hole into the first one's distortion.", "At a charge of −1, its 6 nearest O (at first 2.85 to 3.02 Å away) move about 0.05 Å outwards. At a charge of 0 the defect has the localised hole. 62% of its orbital is on one O, with 27% in all on two more O nearby. The first O's bond to Mo, of 1.79 Å, lengthens by 0.13 Å, its bond to Sm, of 2.32 Å, lengthens by 0.14 Å, and its bond to Rb, of 3.01 Å, lengthens by 0.16 Å.", "At a charge of +1 it or the atoms near it can rearrange, but the best such structure that was found misses being stable by 0.78 eV where it comes nearest: its 6 nearest O (at first 2.85 to 3.02 Å away) move by up to 0.1 Å outwards and 0.3 Å inwards, and two O have formed a bond of 1.55 Å.", "At a charge of 0 the defect can capture an electron from the conduction-band bottom, which frees 3.85 eV. The atoms then move, by 5.9 amu^½ Å in mass-weighted distance, and give 1.39 eV to phonons, so the emission peaks at 2.46 eV. Of that relaxation, 0.27 eV is the correction for the cell's size, mostly for the ions' polarisation beyond it. The motion and its forces are only those within the cell. By the forces that set off that motion, the phonons' mean energy is 56 meV, and so the Huang–Rhys factor is 25. That makes the band 0.66 eV wide at half its height in the cold, and 0.74 eV at 300 K. The two states' parabolas cross 1.1 eV up, which is the classical barrier to capture without light. Any error in HSE06's gap passes into these energies. Stiff modes rule the phonons' mean energy, and far softer ones the atoms' motion, so that Huang–Rhys factor can't be trusted. The electron is taken from its band's edge, though by this method it first traps itself in this crystal, by 0.74 eV, which would lower the zero-phonon line by as much. In our tests in GaN, this method's emission peaks were 0.15 to 0.9 eV too low.", "With the Fermi level at the valence-band top, Sm on Rb's site and a distant vacancy of Sm together cost 1.6 eV less, so there this vacancy may turn into such a pair. By this method a hole also traps itself in the perfect crystal, by 0.86 eV, so no more than the rest of its depth binds it to the defect.", "O₂ is taken as no richer than at 1000 K and 1 bar, and all else is at 0 K. With the Fermi level less than 1.86 eV below the conduction-band bottom its energy is below zero, so it would form until it had pushed the Fermi level back.", "The remaining notes are on the crystal's structure and ground state.", "Learned potentials relaxed some other structures of this formula and put them higher, and DFT didn't calculate them, so one may still be lower."]}, "run_times": {"this_property": ["Our DFT code, r²SCAN single point (48 atoms, 12 k-points): 25 s on 4 vCPUs (Intel Xeon).", "Our DFT code, HSE06 single point with band energies (48 atoms, 8 k-points, bands at 1 k-point): 2.6 min on 32 vCPUs (Intel Xeon).", "Our DFT code, r²SCAN single point with band energies (48 atoms, 24 k-points, bands at 4 k-points): 14 s on 16 vCPUs (AMD EPYC).", "Our DFT code, r²SCAN DFPT Γ-point phonons, permittivity and Born charges with their ground state (48 atoms, 12 k-points): 37 min on 16 vCPUs (Intel Xeon).", "pydefect, finite-size charge corrections, 20 runs: 2 to 4 s each on 4 vCPUs, summing to 52 s.", "Its runs, timed or not, include those on the perfect crystal, and any on an element, but not those behind its hull of competing phases."]}}